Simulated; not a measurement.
{"formula": "LiFeP2O7", "space_group": "P2_1", "property": "Bader charges", "method": {"name": "r²SCAN+U (U = 2.5 eV on Fe), with Bader's analysis of the density", "program": "our DFT code", "known_error": "In our tests on over 100 crystals, our DFT code's and VASP's mean charges of an element differed by 0.01 e in the median, and by about 0.3 e at most, in perchlorates, where our DFT code's match a calculation with all the electrons."}, "notes": ["Sites are numbered by element in the order of the structure's list, and are given only where an element's atoms differ by 0.05 e or more.", "A Bader charge is not an oxidation state: in a salt it's usually smaller, and in an alloy it also counts how the atoms share the space.", "Our own script averages the atoms' charges, and gives any maximum of the density on a bond between two like atoms of a non-metal or metalloid to those atoms.", "The remaining notes are on the crystal's structure and ground state.", "In our tests on oxides, the gap in r²SCAN with a U missed measured ones by 0.5 eV on average, and was about as often too wide as too narrow.", "r²SCAN+U can choose the wrong magnetic order, or give one to a crystal that really has none."], "structure": {"cell": {"a": 4.838, "b": 8.106, "c": 6.977, "beta": 109.28}, "sites": [["Li", "2a", 0.1768, 0, 0.1671], ["Fe", "2a", 0.2186, 0.3613, 0.2342], ["P", "2a", 0.2075, 0.0768, 0.5824], ["P", "2a", 0.4019, 0.6809, 0.0235], ["O", "2a", 0.0619, 0.5375, 0.3628], ["O", "2a", 0.134, 0.1648, 0.3792], ["O", "2a", 0.1902, 0.8253, 0.9807], ["O", "2a", 0.2458, 0.516, 0.0115], ["O", "2a", 0.3923, 0.9244, 0.5853], ["O", "2a", 0.3996, 0.2088, 0.7438], ["O", "2a", 0.3962, 0.1801, 0.1029]], "relaxed_in": "r²SCAN+U (U = 2.5 eV on Fe)", "starting_structure": "a measured one from the Crystallography Open Database"}, "values": {"mean_charges_e": {"Li": 0.92, "Fe": 2.07, "P": 3.89, "O": -1.54}, "charges_of_unlike_sites_e": {"O1": -1.5, "O2": -1.53, "O3": -1.55, "O4": -1.54, "O5": -1.5, "O6": -1.61, "O7": -1.54}, "mean_basin_volumes_Å3": {"Li": 3.5, "Fe": 7.5, "P": 2.8, "O": 15.9}}, "ground_state": {"method": "r²SCAN+U", "program": "our DFT code", "energy_above_hull_meV_per_atom": 0, "magnetic_order": "antiferromagnetic"}, "run_times": {"this_property": ["Our DFT code, r²SCAN+U single point with Bader charges (22 atoms, 144 k-points, spin-polarised): 66 s on 16 vCPUs (AMD EPYC)."]}}